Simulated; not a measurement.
{"formula": "PdCuAg2", "space_group": "F-43m", "property": "optical response and colour of a metal", "method": {"name": "r²SCAN", "program": "dft", "known_error": "In our tests on 21 metals, its reflectance near 633 nm missed the measured one by 4 percentage points in the median, but by 19 to 28 in copper, TiN and AuAl₂, and in an earlier test by 38 in VN."}, "notes": ["The spectrum is that of independent particles, without local fields or spin–orbit coupling. The free electrons' damping isn't calculated, but taken as 0.1 eV. The transitions between bands are smeared by 0.1 eV, and their lifetimes, which would smooth peaks and dips, are left out.", "A reflectance is a flat surface's at normal incidence, and the colour is that of its mirror reflection in daylight. They and ε are means over polarisations. The film is free-standing and has that mean ε, and the sunlight is AM1.5G. The sphere is far smaller than the wavelength, and a value for a range is a mean over photon energy.", "r²SCAN puts the filled d bands of Cu and Ag too high, so any transitions from them begin too low, in a true metal by some tenths of an eV.", "The lowest plasmon is taken as the first energy at which ε₁ rises through zero with an ε₂ under 2, or under 5 if that zero is sharp."], "structure": {"cell": {"a": 6.258}, "sites": [["Pd", "4a", 0, 0, 0], ["Cu", "4c", 0.25, 0.25, 0.25], ["Ag", "4b", 0.5, 0.5, 0.5], ["Ag", "4d", 0.75, 0.75, 0.75]], "relaxed_in": "r²SCAN", "starting_structure": "a calculated one from the Open Quantum Materials Database"}, "values": {"unscreened_plasma_energy_of_free_electrons_eV": 6.99, "lowest_plasmon_eV": null, "interband_onset_eV": null, "reflectance_percent": {"450 nm": 56, "550 nm": 56, "633 nm": 59, "650 nm": 61}, "permittivity_at_633_nm": {"ε1": -6.6, "ε2": 11}, "interband_ε2": {"0.5 eV": 53, "0.75 eV": 14, "1 eV": 6.8, "1.25 eV": 7.7, "1.5 eV": 11, "2 eV": 11, "3 eV": 7.9, "5 eV": 3.8}, "plasmonic_quality_−ε1/ε2_at_633_nm": 0.59, "colour_CIELAB": {"L*": 80, "a*": 1, "b*": 1, "C*": 1}, "sunlight_absorbed_by_an_opaque_piece_percent": 29, "daylight_through_a_10_nm_film_percent": 34, "absorption_of_a_small_sphere_in_water_um2_per_um3": {"400 to 700 nm": 25, "700 to 1350 nm": 5.0}, "mean_interband_ε2_from_800_to_2500_nm": 13}, "ground_state": {"method": "r²SCAN", "program": "dft", "energy_above_hull_meV_per_atom": 99, "magnetic_order": "none"}, "notes_on_the_results": {"notes": ["The mean ε₁ first rises through zero at 6.28 eV, but with an ε₂ of 2.5 that is too damped to count as a plasmon. With such a loss a zero counts only if its width is under a fifth of its energy, and this one's width is 4.56 eV. The mean ε has no plasmon up to 24 eV.", "Up to 8 eV, the mean ε₂ of the transitions between bands has a local peak of 11 at 2.3 eV. It is already over 1 at 0.3 eV, the lowest energy that is looked at, so no onset is given.", "The absorption of a small sphere of it in water has no strong, clear peak between 0.5 and 5 eV, but rises to 102 μm² per μm³ by 5 eV. The sphere's plasmon needs ε₁ near −3.5 and a small ε₂."]}, "run_times": {"this_property": ["r²SCAN single point with independent-particle optics (4 atoms, 1,024 k-points, 64 bands, k·p interpolation between the k-points): 32 s on 4 vCPUs (Intel Xeon)."]}}